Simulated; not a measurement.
{"formula": "In2S3", "space_group": "I4_1/amd", "property": "lattice thermal conductivity", "of": {"temperature_K": 300}, "method": {"name": "the phonons' Boltzmann equation with three-phonon, four-phonon and isotope scattering, and wave-like tunnelling between branches, on forces from r²SCAN", "program": "The DFT code, phono3py 4.13 and FourPhonon 1.3, with our own scripts for the force constants", "known_error": "In our test of r²SCAN near 300 K on 44 crystals that are bonded in three dimensions, it lay typically 13% above single crystals' measured values and 50% above polycrystals', and one in ten was off by a factor of 2."}, "notes": ["The conductivity is a mean over directions, for the perfect lattice as it is at 0 K, whether or not that survives to this temperature.", "The force constants were fitted to the forces in 36 randomly displaced supercells, with Born charges found by perturbation theory with r²SCAN.", "The strongest bonds set the cubic forces' share, which says little of a loosely held atom.", "The carriers' medians are weighted by the heat that each mode carries, and that of the free path needn't be the product of the other two. These medians follow whichever modes still carry the heat, so more scattering can raise them.", "Branches are counted from the lowest at each wavevector.", "The phonons' mesh has 150 wavevectors, and a listed mode's share of the heat is that of all its equivalent wavevectors together. The modes nearest Γ also stand for the longer waves that the mesh misses, so their shares, and those of the lowest frequencies, depend on the mesh.", "Tunnelling between branches is in the conductivity, and is left out of the shares of the heat and of the medians. Tunnelling isn't calculated again for any figure in grains, with one isotope or without four-phonon scattering.", "The grains' walls are taken to scatter every phonon.", "Wavevectors q are in the reciprocal axes of the conventional cell.", "The remaining notes are on the crystal's structure and ground state.", "The gap in r²SCAN is typically 20 to 30% too narrow, by our tests."], "values": {"conductivity_W_per_m_K": 2.3, "conductivity_by_axis_W_per_m_K": {"a": 2.2, "b": 2.2, "c": 2.5}, "isotopically_pure_conductivity_W_per_m_K": 2.3, "conductivity_in_100_nm_grains_W_per_m_K": 1.3, "lattice_thermal_diffusivity_mm2_per_s": 1.5, "isochoric_heat_capacity_MJ_per_m3_K": 1.58, "heat_carriers": {"median_free_path_nm": 80, "median_speed_km_per_s": 2.4, "median_lifetime_ps": 35, "percent_of_heat_capacity_that_carries_half_the_heat": 0.27}, "frequency_below_which_heat_is_carried_cm-1": {"50%": 27, "90%": 77}, "percent_of_heat_by_frequency_cm-1": {"0 to 20": 24, "20 to 40": 49, "40 to 60": 15, "60 to 80": 4, "80 to 100": 4, "100 to 120": 1, "over 120": 5}, "percent_of_heat_by_branch": {"1": 20, "2": 31, "3": 13, "4": 10, "5": 7, "6": 1, "7 to 120": 18}, "modes_that_carry_the_most_heat": [{"branch": 2, "at": "q = (1/5, 0, 1/3)", "equivalent_wavevectors": 8, "frequency_cm-1": 22, "speed_km_per_s": 2.6, "lifetime_ps": 67, "percent_of_heat": 10.7}, {"branch": 2, "at": "q = (1/5, 0, 0)", "equivalent_wavevectors": 4, "frequency_cm-1": 24, "speed_km_per_s": 2.6, "lifetime_ps": 79, "percent_of_heat": 7.4}, {"branch": 3, "at": "q = (0, 0, 1/3)", "equivalent_wavevectors": 2, "frequency_cm-1": 14, "speed_km_per_s": 4.1, "lifetime_ps": 220, "percent_of_heat": 6.2}, {"branch": 4, "at": "q = (1/5, 0, 0)", "equivalent_wavevectors": 4, "frequency_cm-1": 38, "speed_km_per_s": 3.7, "lifetime_ps": 30, "percent_of_heat": 5.5}, {"branch": 5, "at": "q = (1/5, 0, 1/3)", "equivalent_wavevectors": 8, "frequency_cm-1": 43, "speed_km_per_s": 3.5, "lifetime_ps": 17, "percent_of_heat": 4.7}, {"branch": 2, "at": "q = (0, 0, 1/3)", "equivalent_wavevectors": 2, "frequency_cm-1": 9, "speed_km_per_s": 2.7, "lifetime_ps": 370, "percent_of_heat": 4.5}, {"branch": 1, "at": "q = (0, 0, 1/3)", "equivalent_wavevectors": 2, "frequency_cm-1": 9, "speed_km_per_s": 2.7, "lifetime_ps": 370, "percent_of_heat": 4.5}, {"branch": 1, "at": "q = (1/5, 0, 1/3)", "equivalent_wavevectors": 8, "frequency_cm-1": 16, "speed_km_per_s": 1.8, "lifetime_ps": 47, "percent_of_heat": 3.4}], "heat_capacity_weighted_anharmonic_linewidth_percent_of_frequency": 2.7, "cubic_forces_at_classical_thermal_displacements_percent_of_harmonic": 19, "four_phonon_percent_of_heat_carrying_phonons_scattering": 8, "tunnelling_percent_of_conductivity": 12}, "structure": {"origin_choice": 2, "cell": {"a": 7.678, "c": 32.653}, "sites": [["In", "8c", 0, 0, 0], ["In", "8e", 0, 0.25, 0.2045], ["In", "16h", 0, 0.018, 0.6679], ["S", "16h", 0, 0.0066, 0.7493], ["S", "16h", 0, 0.0118, 0.0778], ["S", "16h", 0, 0.0217, 0.4129]], "relaxed_in": "r²SCAN", "starting_structure": "a measured one from the Crystallography Open Database"}, "ground_state": {"method": "r²SCAN", "program": "dft", "energy_above_hull_meV_per_atom": 0, "magnetic_order": "none"}, "notes_on_the_results": {"notes": ["The conductivity would be 9% higher without four-phonon scattering, and 2% higher in the relaxation-time approximation.", "Our own correction for the longest sound waves, which phono3py's mesh samples poorly, gives 5% of the conductivity.", "A separate calculation of its harmonic spectrum, by frozen waves, found no imaginary mode at its own wavevectors."]}, "run_times": {"this_property": ["Drawing of randomly displaced supercells: 2 s on 4 vCPUs (AMD EPYC).", "r²SCAN single point, 40 runs: from 12 s (120 atoms, 2 k-points) to 2.3 min (200 atoms, 2×2×2 k-mesh) on 16 vCPUs (AMD EPYC), summing to 25 min.", "r²SCAN DFPT permittivity and Born charges with their ground state (40 atoms, 25 k-points, 25-point k-mesh for the density and further k-points of its own for the field's response): 1.7 min on 16 vCPUs (AMD EPYC).", "phono3py and FourPhonon, phonon Boltzmann transport with three-phonon scattering and randomly sampled four-phonon processes, after a fit of force constants to given forces (40 atoms, 150 three-phonon q-points): 11 min on 16 vCPUs (Intel Xeon).", "Together these used 10 vCPU-hours."]}}